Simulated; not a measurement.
{"formula": "WFeRu2", "space_group": "P4/mmm", "property": "orbital make-up of the electronic states", "method": {"name": "r²SCAN, with Löwdin's projections of the states", "program": "our DFT code", "known_error": "In our tests on 61 crystals, our DFT code and VASP agreed within 0.05 eV on a centre and 1 point on a share nine times in ten, but another choice of orbitals often changes a share by 10 to 60% of itself, and typically moves a centre by 0.1 eV, or by 0.3 for an early metal's d and 0.7 for a metal's p."}, "notes": ["Our DFT code projects the states on free atoms' orbitals, made orthogonal by Löwdin's method, and our own script averages over energy, so counts and shares are approximate.", "A shell's centre is the mean energy of the middle 80% of its filled states, over all its element's atoms, and its marks are the means around their 10% and 90% points. Its count includes its share of the bonds, so a formally empty shell has one too.", "Energies are from the Fermi level, and states are counted down to −12 eV, or −17 for W 5d. A shell may have gaps between its marks, so its centre is a mean and needn't be a level. Weight in a distant band can pull a mark far out, and the centre too.", "Densities of states are of both spins, and are converged to about 5%, except beside narrow peaks and in dips. Those at the Fermi level are averaged over about 0.1 eV, so beside a steep edge they take in its tail.", "The rest of the states lies in shells that aren't named, such as most elements' outer s, or in no orbital, as between the atoms. Most metals' empty p shells aren't projected on, so their neighbours' counts and shares take in part of that weight.", "These states are calculated without spin–orbit coupling, which would split W 5d.", "The remaining notes are on the crystal's structure and ground state.", "r²SCAN puts the magnetic metals Cr, Fe and Co too low in energy beside many of their compounds, so one that has been made can seem unstable, most of all where that element is among its competing phases.", "r²SCAN can give a metal moments that are too large, or that the real one lacks, and can choose the wrong order."], "caution": "The crystal's structure or ground state is in some doubt; see the notes after the results.", "values": {"filled_shells": {"W 5d": {"electrons_per_atom": 4.8, "centre_eV": -3.47, "lower_mark_eV": -5.6, "upper_mark_eV": -1.0}, "Fe 3d": {"electrons_per_atom": 6.6, "centre_eV": -2.86, "lower_mark_eV": -5.0, "upper_mark_eV": -0.7}, "Ru 4d": {"electrons_per_atom": 7.3, "centre_eV": -3.01, "lower_mark_eV": -5.4, "upper_mark_eV": -0.7}}, "states_at_the_fermi_level_per_eV_per_atom": 0.68, "mean_states_per_eV_per_atom_in_ranges_from_the_fermi_level": {"−1.5 to 0 eV": 1.05, "−0.3 to 0 eV": 0.85, "0 to 0.3 eV": 0.59, "0 to 1.5 eV": 0.84}, "shares_at_the_fermi_level_percent": {"Ru 4d": 52, "Fe 3d": 24, "W 5d": 13, "the rest": 10}, "states_at_the_fermi_level_per_eV_per_atom_of_its_element": {"W 5d": 0.36, "Fe 3d": 0.67, "Ru 4d": 0.72}}, "structure": {"cell": {"a": 3.921, "c": 3.563}, "sites": [["W", "1a", 0, 0, 0], ["Fe", "1c", 0.5, 0.5, 0], ["Ru", "2e", 0, 0.5, 0.5]], "relaxed_in": "r²SCAN", "starting_structure": "a calculated one from the Alexandria database"}, "ground_state": {"method": "r²SCAN", "program": "our DFT code", "energy_above_hull_meV_per_atom": 104, "magnetic_order": "antiferromagnetic"}, "notes_on_the_results": {"notes": ["Within 1.5 eV of the Fermi level the density of states, per eV and atom and averaged over about 0.1 eV, is highest (1.32) at the upper end of that range. Within 1.5 eV of the Fermi level it is lowest (0.57) at +0.25 eV.", "The remaining notes are on the crystal's structure and ground state.", "Against the structure on which the magnetic orders were first compared, the lowest one's relaxation strains the crystal by up to 3.5%."]}, "run_times": {"this_property": ["Our DFT code, r²SCAN single point with density of states (8 atoms, 490 k-points, 2,592-point k-mesh for the density of states, spin-polarised): 29 s on 16 vCPUs (AMD EPYC)."]}}